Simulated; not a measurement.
{"formula": "Sc2CoNi", "space_group": "P4/mmm", "property": "optical response and colour of a metal", "method": {"name": "r²SCAN", "program": "dft", "known_error": "In our tests on 21 metals, its reflectance near 633 nm missed the measured one by 4 percentage points in the median, but by 19 to 28 in copper, TiN and AuAl₂, and in an earlier test by 38 in VN."}, "notes": ["The spectrum is that of independent particles, without local fields or spin–orbit coupling. The free electrons' damping isn't calculated, but taken as 0.1 eV. The transitions between bands are smeared by 0.1 eV, and their lifetimes, which would smooth peaks and dips, are left out.", "A reflectance is a flat surface's at normal incidence, and the colour is that of its mirror reflection in daylight. They and ε are means over polarisations. The film is free-standing and has that mean ε, and the sunlight is AM1.5G. The sphere is far smaller than the wavelength, and a value for a range is a mean over photon energy. The dip is the lowest clear local minimum from 390 to 750 nm, and its place is only rough.", "These are the figures of the magnetic order that is given, and can change much with that order. The plasma energy and colour can be far off if the moments are false.", "The lowest plasmon is taken as the first energy at which ε₁ rises through zero with an ε₂ under 2, or under 5 if that zero is sharp. The strongest peak of energy loss can lie far higher. Over 8 eV ε₁ often grazes zero, so the plasmon can be many eV wide, and another zero could have counted. Its energy hasn't been tested against measurement.", "The remaining notes are on the crystal's structure and ground state.", "r²SCAN can give a metal moments that are too large, or that the real one lacks, and can choose the wrong order."], "values": {"unscreened_plasma_energy_of_free_electrons_eV": 5.39, "least_unscreened_plasma_energy_over_polarisations_eV": 4.95, "polarisation_of_plasmon_and_onset": "across c", "lowest_plasmon_eV": 13.61, "interband_onset_eV": null, "reflectance_percent": {"450 nm": 44, "550 nm": 40, "633 nm": 40, "650 nm": 41}, "permittivity_at_633_nm": {"ε1": 2.0, "ε2": 11}, "dip_in_reflectance": {"wavelength_nm": 600, "reflectance_percent": 39}, "interband_ε2": {"0.5 eV": 7.0, "0.75 eV": 12, "1 eV": 17, "1.25 eV": 18, "1.5 eV": 15, "2 eV": 10, "3 eV": 14, "5 eV": 9.7}, "colour_CIELAB": {"L*": 70, "a*": 0, "b*": -4, "C*": 4}, "sunlight_absorbed_by_an_opaque_piece_percent": 47, "daylight_through_a_10_nm_film_percent": 36, "width_of_hyperbolic_range_eV": 0.0, "absorption_of_a_small_sphere_in_water_um2_per_um3": {"400 to 700 nm": 15, "700 to 1350 nm": 8.7}, "mean_interband_ε2_from_800_to_2500_nm": 15}, "structure": {"cell": {"a": 3.158, "c": 6.25}, "sites": [["Sc", "2g", 0, 0, 0.2473], ["Co", "1c", 0.5, 0.5, 0], ["Ni", "1d", 0.5, 0.5, 0.5]], "relaxed_in": "r²SCAN", "starting_structure": "a calculated one from the Alexandria database"}, "ground_state": {"method": "r²SCAN", "program": "dft", "energy_above_hull_meV_per_atom": 0, "magnetic_order": "ferromagnetic"}, "notes_on_the_results": {"notes": ["The free electrons' plasma energy is 5.39 eV (5.6 across c and 4.9 along c). The plasmon is given for light polarised across c, where the crystal conducts best. That polarisation's ε₁ first rises through zero at 1.76 eV, but with an ε₂ of 11 that is too damped to count as a plasmon. The lowest zero that is sharp, or has little loss, is the plasmon at 13.61 eV.", "Up to 8 eV, the mean ε₂ of the transitions between bands has local peaks of 18 at 1.2 eV, 14 at 3.3 eV, 14 at 4.3 eV and 4.9 at 7.2 eV. For light polarised across c, the ε₂ of the transitions between bands is already over 1 at 0.3 eV, the lowest energy that is looked at, so no onset is given. A clear window, in which it stays under 1 just above the plasmon, is looked for only where the plasmon lies under 5 eV.", "At 633 nm, by axis, ε is 3.1 + 9.6i across c and −0.16 + 13i along c. Depending on the polarisation, it reflects 37% across c and 47% along c, a contrast of 10 points.", "The absorption of a small sphere of it in water has no strong, clear peak between 0.5 and 5 eV, but rises to 54 μm² per μm³ by 5 eV. The sphere's plasmon needs ε₁ near −3.5 and a small ε₂.", "From 0.95 eV to 1.30 eV, ε₁ is negative for one polarisation and positive for another, and that is the widest of several such stretches. But to count as hyperbolic it has to be larger in size than ε₂ in both, and no such range is 0.05 eV wide. Within that stretch it comes nearest at 1.14 eV, where ε is −9.7 + 17i across c and 1.9 + 26i along c."]}, "run_times": {"this_property": ["r²SCAN single point with independent-particle optics (4 atoms, 3,388 k-points, 40 empty bands, spin-polarised): 26 min on 4 vCPUs (AMD EPYC)."]}}